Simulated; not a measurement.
{"formula": "PdRh2Te6", "space_group": "C2/m", "property": "plasma frequency and Fermi velocity", "method": {"name": "r²SCAN+rVV10", "program": "The DFT code and BoltzTraP2 26.3.1", "known_error": "In our tests on 28 metals, its plasma frequencies missed the measured ones by 13% in the median and were mostly too high, most of all in the magnets Fe and FeSn, at 1.7 and 2.6 times the measured."}, "notes": ["BoltzTraP2 interpolated the bands from 728 irreducible k-points. The sums over the Fermi surface are at 300 K, without spin–orbit coupling. The plasma frequency is Drude's, unscreened. All electrons are taken to have one mean free path λ, which isn't calculated. Correlations that make electrons heavier are left out."], "values": {"plasma_frequency_eV": 3.07, "rms_fermi_velocity_1e5_m_per_s": 4.89, "resistivity_times_mean_free_path_1e-16_ohm_m2": 27.5, "lowest_plasma_frequency_eV": 2.53, "highest_plasma_frequency_eV": 3.47, "resistivity_times_mean_free_path_along_best_axis_1e-16_ohm_m2": 22.0, "resistivity_times_mean_free_path_along_worst_axis_1e-16_ohm_m2": 37.0}, "structure": {"cell": {"a": 20.103, "b": 4.029, "c": 5.422, "beta": 90.8}, "sites": [["Pd", "2a", 0, 0, 0], ["Rh", "4i", 0.3399, 0, 0.5152], ["Te", "4i", 0.1226, 0, 0.2052], ["Te", "4i", 0.2179, 0, 0.7355], ["Te", "4i", 0.4541, 0, 0.2931]], "relaxed_in": "r²SCAN+rVV10", "starting_structure": "a calculated one, made by putting other elements into a structure from the Materials Project or the Crystallography Open Database and relaxing it with the learned potential PET-OMat"}, "ground_state": {"method": "r²SCAN+rVV10", "program": "dft", "energy_above_hull_meV_per_atom": 29, "magnetic_order": "none"}, "notes_on_the_results": {"notes": ["The plasma frequency is 3.47 eV at 27° from [10−1], 3.13 along b and 2.53 at 33° from [101], with a root mean square of 3.07. On their own k-mesh, these sums have 0.37 states per eV and atom at the Fermi level.", "The resistivity times λ is 22.0 × 10⁻¹⁶ Ω m² at 28° from [10−1], 27.2 along b and 37.0 at 31° from [101], with a harmonic mean of 27.5."]}, "run_times": {"this_property": ["r²SCAN+rVV10 single point with band energies, 5 runs (9 atoms, 200 k-points): from 10 s (bands at 112 k-points) to 26 s (bands at 320 k-points) on 16 vCPUs, summing to 99 s.", "BoltzTraP2, band interpolation and Boltzmann transport, 3 runs (9 atoms, 5 bands): from 2 s (112 irreducible k-points) to 4 s (728 irreducible k-points) on 4 vCPUs (Intel Xeon), summing to 9 s.", "Together these used 27 vCPU-minutes."]}}